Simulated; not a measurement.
{"formula": "Hg2TeS", "space_group": "R3m", "property": "optical response and colour of a metal", "method": {"name": "r²SCAN+rVV10", "program": "dft", "known_error": "In our tests on 21 metals, its reflectance near 633 nm missed the measured one by 4 percentage points in the median, but by 19 to 28 in copper, TiN and AuAl₂, and in an earlier test by 38 in VN."}, "notes": ["The spectrum is that of independent particles, without local fields or spin–orbit coupling. The free electrons' damping isn't calculated, but taken as 0.1 eV. The transitions between bands are smeared by 0.1 eV, and their lifetimes, which would smooth peaks and dips, are left out.", "A reflectance is a flat surface's at normal incidence, and the colour is that of its mirror reflection in daylight. They and ε are means over polarisations. The film is free-standing and has that mean ε, and the sunlight is AM1.5G. The sphere is far smaller than the wavelength, and a value for a range is a mean over photon energy."], "caution": "Some of these results are doubtful; see the notes after them.", "values": {"unscreened_plasma_energy_of_free_electrons_eV": null, "polarisation_of_plasmon_and_onset": "none, as they are those of the mean ε", "lowest_plasmon_eV": null, "interband_onset_eV": null, "reflectance_percent": {"450 nm": 30, "550 nm": 35, "633 nm": 36, "650 nm": 35}, "permittivity_at_633_nm": {"ε1": 12, "ε2": 8.0}, "interband_ε2": {"0.5 eV": 4.5, "0.75 eV": 3.5, "1 eV": 3.6, "1.25 eV": 3.6, "1.5 eV": 3.6, "2 eV": 8.4, "3 eV": 6.4, "5 eV": 9.8}, "colour_CIELAB": {"L*": 66, "a*": -1, "b*": 6, "C*": 7}, "sunlight_absorbed_by_an_opaque_piece_percent": 68, "daylight_through_a_10_nm_film_percent": 42, "width_of_hyperbolic_range_eV": 0.0, "absorption_of_a_small_sphere_in_water_um2_per_um3": {"400 to 700 nm": 12, "700 to 1350 nm": 2.5}, "mean_interband_ε2_from_800_to_2500_nm": 3.6}, "structure": {"cell": {"a": 4.389, "c": 21.607}, "sites": [["Hg", "3a", 0, 0, 0], ["Hg", "3a", 0, 0, 0.4837], ["Te", "3a", 0, 0, 0.614], ["S", "3a", 0, 0, 0.1171]], "relaxed_in": "r²SCAN+rVV10", "starting_structure": "a calculated one from the Materials Project"}, "ground_state": {"method": "r²SCAN+rVV10", "program": "dft", "energy_above_hull_meV_per_atom": 65, "magnetic_order": "none"}, "notes_on_the_results": {"notes": ["In this method it is a semimetal, whose few free carriers depend on how the Fermi level is smeared. Their plasma energy comes out about 0.3 eV (0.4 across c and 0.2 along c), which is too rough to count as a value, and the plasmon gets none either.", "Up to 8 eV, the mean ε₂ of the transitions between bands has local peaks of 9.3 at 2.2 eV, 9.7 at 5.0 eV and 7.3 at 6.6 eV. It is already over 1 at 0.3 eV, the lowest energy that is looked at, so no onset is given.", "At 633 nm, depending on the polarisation, it reflects 37% across c and 33% along c, a contrast of 4 points.", "The absorption of a small sphere of it in water has no strong, clear peak between 0.5 and 5 eV, but rises to 37 μm² per μm³ by 5 eV. The sphere's plasmon needs ε₁ near −3.5 and a small ε₂.", "From 5.77 eV to 6.05 eV, ε₁ is negative for one polarisation and positive for another, and that is the widest of several such stretches. But to count as hyperbolic it has to be larger in size than ε₂ in both, and no such range is 0.05 eV wide. Within that stretch it comes nearest at 5.92 eV, where ε is 1.3 + 6.5i across c and −0.53 + 6.7i along c.", "The remaining notes are on the crystal's structure and ground state.", "Another structure of this formula, one from Alexandria in space group I-42d, lies 30 meV per atom below the crystal.", "The ground state's bands, in r²SCAN+rVV10, touch or overlap only slightly, and that functional can close a real gap."]}, "run_times": {"this_property": ["r²SCAN+rVV10 single point with independent-particle optics (4 atoms, 500 k-points, 34 empty bands): 22 min on 4 vCPUs (AMD EPYC)."]}}